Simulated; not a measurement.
{"formula": "Y9In3C2", "space_group": "P-3m1", "property": "plasma frequency and Fermi velocity", "method": {"name": "r²SCAN", "program": "The DFT code and BoltzTraP2 26.3.1", "known_error": "In our tests on 28 metals, its plasma frequencies missed the measured ones by 13% in the median and were mostly too high, most of all in the magnets Fe and FeSn, at 1.7 and 2.6 times the measured."}, "notes": ["BoltzTraP2 interpolated the bands from 553 irreducible k-points. The sums over the Fermi surface are at 300 K, without spin–orbit coupling. The plasma frequency is Drude's, unscreened. All electrons are taken to have one mean free path λ, which isn't calculated. Correlations that make electrons heavier are left out."], "values": {"plasma_frequency_eV": 1.97, "rms_fermi_velocity_1e5_m_per_s": 2.77, "resistivity_times_mean_free_path_1e-16_ohm_m2": 37.4, "lowest_plasma_frequency_eV": 1.48, "highest_plasma_frequency_eV": 2.17, "resistivity_times_mean_free_path_along_best_axis_1e-16_ohm_m2": 30.0, "resistivity_times_mean_free_path_along_worst_axis_1e-16_ohm_m2": 73.7}, "structure": {"cell": {"a": 6.94, "c": 8.508}, "sites": [["Y", "3e", 0.5, 0, 0], ["Y", "6i", 0.1704, 0.8296, 0.3287], ["In", "1a", 0, 0, 0], ["In", "2d", "1/3", "2/3", 0.6663], ["C", "2d", "1/3", "2/3", 0.1718]], "relaxed_in": "r²SCAN", "starting_structure": "a calculated one from the Alexandria database"}, "ground_state": {"method": "r²SCAN", "program": "dft", "energy_above_hull_meV_per_atom": 1, "magnetic_order": "none"}, "notes_on_the_results": {"notes": ["The plasma frequency is 2.17 eV in the ab plane and 1.48 along c, with a root mean square of 1.97. On their own k-mesh, these sums have 0.49 states per eV and atom at the Fermi level.", "The resistivity times λ is 30.0 × 10⁻¹⁶ Ω m² in the ab plane and 73.7 along c, with a harmonic mean of 37.4."]}, "run_times": {"this_property": ["r²SCAN single point with band energies, 7 runs (14 atoms, 144 k-points): from 10 s (bands at 38 k-points) to 34 s (bands at 320 k-points) on 16 vCPUs (AMD EPYC), summing to 2.7 min.", "BoltzTraP2, band interpolation and Boltzmann transport, 4 runs (14 atoms, 6 bands): from 2 s (94 irreducible k-points) to 4 s (553 irreducible k-points) on 4 vCPUs (Intel Xeon), summing to 12 s.", "Together these used 44 vCPU-minutes."]}}